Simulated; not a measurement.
{"formula": "Sr2Pt4AlGe3", "space_group": "P-4m2", "property": "orbital make-up of the electronic states", "method": {"name": "r²SCAN, with Löwdin's projections of the states", "program": "our DFT code", "known_error": "In our tests on 61 crystals, our DFT code and VASP agreed within 0.05 eV on a centre and 1 point on a share nine times in ten, but another choice of orbitals often changes a share by 10 to 60% of itself, and typically moves a centre by 0.1 eV, or by 0.3 for an early metal's d and 0.7 for a metal's p."}, "notes": ["Our DFT code projects the states on free atoms' orbitals, made orthogonal by Löwdin's method, and our own script averages over energy, so counts and shares are approximate.", "A shell's centre is the mean energy of the middle 80% of its filled states, over all its element's atoms, and its marks are the means around their 10% and 90% points. Its count includes its share of the bonds, so a formally empty shell has one too.", "Energies are from the Fermi level, and states are counted down to −12 eV, or −17 for Al 3p, Ge 4s and Ge 4p. A shell may have gaps between its marks, so its centre is a mean and needn't be a level. Weight in a distant band can pull a mark far out, and the centre too.", "Densities of states are of both spins, and are converged to about 5%, except beside narrow peaks and in dips. Those at the Fermi level are averaged over about 0.1 eV, so beside a steep edge they take in its tail.", "The rest of the states lies in shells that aren't named, such as most elements' outer s, or in no orbital, as between the atoms. Most metals' empty p shells aren't projected on, so their neighbours' counts and shares take in part of that weight.", "The empty d shell of Sr is projected on for the shares, and not for the counts.", "The d shell of Sr is wide enough to take in part of the neighbours' states, so its weight at the Fermi level can be too high.", "These states are calculated without spin–orbit coupling, which would split Pt 5d."], "structure": {"cell": {"a": 4.349, "c": 10.359}, "sites": [["Sr", "2g", 0, 0.5, 0.2496], ["Pt", "1a", 0, 0, 0], ["Pt", "1b", 0.5, 0.5, 0], ["Pt", "2g", 0, 0.5, 0.6276], ["Al", "1c", 0.5, 0.5, 0.5], ["Ge", "1d", 0, 0, 0.5], ["Ge", "2g", 0, 0.5, 0.8722]], "relaxed_in": "r²SCAN", "starting_structure": "a calculated one from the Alexandria database"}, "values": {"filled_shells": {"Pt 5d": {"electrons_per_atom": 9.1, "centre_eV": -3.73, "lower_mark_eV": -5.4, "upper_mark_eV": -1.9}, "Al 3p": {"electrons_per_atom": 2.1, "centre_eV": -3.47, "lower_mark_eV": -8.4, "upper_mark_eV": -0.3}, "Ge 4s": {"electrons_per_atom": 1.5, "centre_eV": -9.07, "lower_mark_eV": -10.6, "upper_mark_eV": -2.4}, "Ge 4p": {"electrons_per_atom": 3.0, "centre_eV": -3.7, "lower_mark_eV": -6.2, "upper_mark_eV": -0.5}}, "states_at_the_fermi_level_per_eV_per_atom": 0.49, "mean_states_per_eV_per_atom_in_ranges_from_the_fermi_level": {"−1.5 to 0 eV": 0.45, "−0.3 to 0 eV": 0.58, "0 to 0.3 eV": 0.44, "0 to 1.5 eV": 0.37}, "shares_at_the_fermi_level_percent": {"Ge 4p": 30, "Pt 5d": 30, "Sr 4d": 19, "Al 3p": 10, "Ge 4s": 2, "the rest": 9}, "states_at_the_fermi_level_per_eV_per_atom_of_its_element": {"Sr 4d": 0.46, "Pt 5d": 0.36, "Al 3p": 0.49, "Ge 4s": 0.039, "Ge 4p": 0.49}}, "ground_state": {"method": "r²SCAN", "program": "our DFT code", "energy_above_hull_meV_per_atom": 42, "magnetic_order": "none"}, "notes_on_the_results": {"notes": ["Within 1.5 eV of the Fermi level the density of states, per eV and atom and averaged over about 0.1 eV, is highest (0.73) at −0.35 eV. It stays above half of that from −0.78 to +0.93 eV. Within 1.5 eV of the Fermi level it is lowest (0.27) at +1.45 eV."]}, "run_times": {"this_property": ["Our DFT code, r²SCAN single point with density of states, 2 runs (10 atoms, 256 k-points, 1,575-point k-mesh for the density of states): 29 to 31 s each on 16 vCPUs (AMD EPYC).", "Of these, the runs added for the analysis of the shells (methods run: r²SCAN) used 7.7 vCPU-minutes.", "Of these, the runs added for the analysis of the Fermi level (methods run: r²SCAN) used 8.3 vCPU-minutes.", "A calculation may also rest on runs that weren't added for it."]}}